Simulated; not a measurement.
{"material": "monolayer α-In₂Se₃ (octahedral In down) on Os(0001)", "family": "contacts to monolayer semiconductors", "design": {"channel": "octa-down-In2Se3", "contact": "Os", "face": null}, "system": "monolayer α-In₂Se₃ (octahedral In down) on Os(0001)", "channel": "α-In₂Se₃ (octahedral In down)", "contact": "Os", "contact_structure": "hcp", "contact_face": "(0001)", "method": "One unstrained sheet on a slab of the contact, relaxed in r²SCAN+rVV10 by our DFT code, with 0.1 eV of Gaussian smearing, from a structure that the learned potential PET-MAD had chosen and relaxed. The free sheet's HSE06 band edges, with spin–orbit shifts from r²SCAN in VASP, are placed by the electrostatic potential at the sheet's innermost atoms. The values are the cells' weighted mean.", "check_against_measurements": {"summary": "Against published spectra of 18 monolayers on clean conductors (such as those of Bruix et al.), hole barriers were 0.20 eV off (root mean square, and 0.64 at worst), and the change from one channel to another 0.13 eV off, while three monolayer transistors' electron barriers (Xing et al. and Liu et al.) were 0.16 to 0.63 eV under the calculated ones. The change from one contact to another is much less sure: in those spectra it was 0.23 eV off, no better than predicting no change (0.20), and in devices, mostly of thicker flakes that were calculated as one sheet, it was 0.34 eV off against 0.42, a gain that rests on one laboratory's series, with only 5 of 14 large calculated changes measured at half their size or more. One more measured contact gave no result, as its relaxation didn't settle. A later comparison, with one spectrum each of MoSSe, WSSe, PtTe₂, phosphorene, arsenene and PbI₂ (such as that of Sakano et al.), was worse: their hole barriers were 0.38 eV off (0.73 for phosphorene), and a change of channel 0.41 eV, against 0.73 for predicting none. Beyond those, only the dichalcogenides of Mo and W, PtSe₂, InSe and GaSe were compared. The other properties, the metallic compounds and most of the other contacts weren't.", "properties": {"electron barrier": {"bar": "missed, with an error of 0.23 eV in a change of contact in spectra, against 0.20 for predicting no change, though it met the bar in devices and, over all the spectra, for a change of channel", "least_change_taken_as_resolved": "0.45 eV"}, "hole barrier": {"bar": "missed, with an error of 0.23 eV in a change of contact in spectra, against 0.20 for predicting no change, though it met the bar in devices and, over all the spectra, for a change of channel", "least_change_taken_as_resolved": "0.45 eV"}}, "failed": {"a barrier's change between two contacts, against spectra": "an error in a change of 0.23 eV, against a bar of 0.40 and 0.20 for predicting no change, though it beat that against devices"}}, "limits": "This is an ideal, clean and static contact to an undoped sheet, unlike a metal that is evaporated straight onto one. The free sheet's edges are moved rigidly, which leaves out the contact's screening of the gap and the mixing of their states. Barriers read from transistors can be far lower. Only pure Fe, Co and Ni have spin, and no charge density wave is looked for, though a contact's free top layer can relax into one. The sheet can shift one thin slab's work function by up to about 0.3 eV.", "notes": ["its edges are moved with the potential at its middle, so once carriers enter a band that lies on one side, the barriers can be off by about 0.3 eV"], "caution": "Some of these results are doubtful; see the notes after them.", "definitions": "The electron barrier is the sheet's conduction edge less the Fermi level, and the hole barrier the Fermi level less its valence edge. The spacing is between the two facing planes of atoms. The work of separation parts the two without letting either relax.", "free_sheet": {"structure": "α", "lattice_A": [4.028, 4.028], "ionisation_energy_eV": 6.893, "electron_affinity_eV": 5.355}, "values": {"electron_barrier_eV": -0.17, "hole_barrier_eV": 1.708, "work_function_of_slab_underside_eV": 5.511, "vacuum_level_change_on_adding_sheet_eV": -1.27, "rigid_work_of_separation_J_per_m2": 2.359, "spacing_between_outer_planes_A": 2.207}, "cells": [{"contact_thickness": "5 planes", "contact_strains": [-0.0168, -0.0168], "area_A2": 56.2, "weight": 0.5, "values": {"electron_barrier_eV": -0.156, "hole_barrier_eV": 1.693, "work_function_of_slab_underside_eV": 5.466, "vacuum_level_change_on_adding_sheet_eV": -1.215, "rigid_work_of_separation_J_per_m2": 2.37, "spacing_between_outer_planes_A": 2.202}, "largest_force_eV_per_A": 0.025, "structure_from_learned_potential": {"cell_A": [[8.056, 0.0, 0.0], [-4.028, 6.976, 0.0], [0.0, 0.0, 31.97]], "symbols": ["Se", "In", "Se", "In", "Se", "Se", "In", "Se", "In", "Se", "Se", "In", "Se", "In", "Se", "Se", "In", "Se", "In", "Se", "Os", "Os", "Os", "Os", "Os", "Os", "Os", "Os", "Os", "Os", "Os", "Os", "Os", "Os", "Os", "Os", "Os", "Os", "Os", "Os", "Os", "Os", "Os", "Os", "Os", "Os", "Os", "Os", "Os", "Os", "Os", "Os", "Os", "Os", "Os", "Os", "Os", "Os", "Os", "Os", "Os", "Os", "Os", "Os", "Os"], "positions_A": [[6.715, -0.015, 24.968], [6.71, 2.33, 23.784], [6.732, 2.324, 21.22], [8.694, 1.188, 19.554], [6.714, -0.055, 17.854], [4.681, 3.501, 24.965], [4.683, 5.81, 23.704], [4.674, 5.802, 21.142], [6.718, 4.598, 19.581], [4.664, 3.514, 17.86], [10.737, 0.004, 24.905], [10.738, 2.345, 23.705], [10.745, 2.36, 21.141], [12.81, 1.188, 19.58], [10.754, -0.006, 18.167], [8.742, 3.498, 24.97], [8.738, 5.809, 23.716], [8.759, 5.798, 21.15], [10.749, 4.652, 19.509], [8.776, 3.524, 17.855], [5.389, 0.002, 15.635], [4.038, 2.337, 15.635], [2.686, 0.0, 15.716], [2.685, 4.651, 15.561], [1.332, 2.337, 15.633], [-0.016, 0.002, 15.631], [0.008, 4.636, 15.636], [-1.342, 2.326, 15.568], [-2.692, 4.637, 15.634], [0.0, 6.201, 13.514], [2.685, 1.55, 13.514], [-2.685, 6.201, 13.514], [1.343, 3.876, 13.514], [0.0, 1.55, 13.514], [2.685, 6.201, 13.514], [-1.343, 3.876, 13.514], [5.37, 1.55, 13.514], [4.028, 3.876, 13.514], [5.37, 0.0, 11.309], [4.028, 2.326, 11.309], [2.685, 0.0, 11.309], [2.685, 4.651, 11.309], [1.343, 2.326, 11.309], [0.0, 0.0, 11.309], [0.0, 4.651, 11.309], [-1.343, 2.326, 11.309], [-2.685, 4.651, 11.309], [0.0, 6.201, 9.108], [2.685, 1.55, 9.108], [-2.685, 6.201, 9.108], [1.343, 3.876, 9.108], [0.0, 1.55, 9.108], [2.685, 6.201, 9.108], [-1.343, 3.876, 9.108], [5.37, 1.55, 9.108], [4.028, 3.876, 9.108], [5.37, 0.0, 7.0], [4.028, 2.326, 7.0], [2.685, 0.0, 7.0], [2.685, 4.651, 7.0], [1.343, 2.326, 7.0], [0.0, 0.0, 7.0], [0.0, 4.651, 7.0], [-1.343, 2.326, 7.0], [-2.685, 4.651, 7.0]]}, "structure_after_dft": {"cell_A": [[8.056, 0.0, 0.0], [-4.028, 6.976, 0.0], [0.0, 0.0, 31.97]], "symbols": ["Se", "In", "Se", "In", "Se", "Se", "In", "Se", "In", "Se", "Se", "In", "Se", "In", "Se", "Se", "In", "Se", "In", "Se", "Os", "Os", "Os", "Os", "Os", "Os", "Os", "Os", "Os", "Os", "Os", "Os", "Os", "Os", "Os", "Os", "Os", "Os", "Os", "Os", "Os", "Os", "Os", "Os", "Os", "Os", "Os", "Os", "Os", "Os", "Os", "Os", "Os", "Os", "Os", "Os", "Os", "Os", "Os", "Os", "Os", "Os", "Os", "Os", "Os"], "positions_A": [[6.642, 0.096, 24.904], [6.562, 2.448, 23.732], [6.856, 2.513, 21.208], [8.892, 1.539, 19.474], [6.769, 0.618, 17.622], [4.565, 3.705, 24.883], [4.62, 5.998, 23.59], [5.072, 6.142, 21.096], [6.966, 4.694, 19.378], [4.804, 3.617, 17.751], [10.66, 0.218, 24.835], [10.648, 2.523, 23.576], [10.901, 2.744, 21.036], [12.861, 1.359, 19.697], [10.864, 0.146, 18.052], [8.64, 3.653, 24.839], [8.626, 5.988, 23.618], [8.923, 5.954, 21.073], [11.123, 5.18, 19.428], [9.268, 3.864, 17.551], [5.383, 0.007, 15.534], [4.033, 2.346, 15.541], [2.69, 0.006, 15.592], [2.667, 4.644, 15.536], [1.343, 2.329, 15.53], [-0.004, -0.009, 15.529], [-0.011, 4.65, 15.533], [-1.343, 2.304, 15.543], [-2.687, 4.651, 15.539], [0.0, 6.201, 13.447], [2.685, 1.55, 13.447], [-2.685, 6.201, 13.447], [1.343, 3.876, 13.447], [0.0, 1.55, 13.447], [2.685, 6.201, 13.447], [-1.343, 3.876, 13.447], [5.37, 1.55, 13.447], [4.028, 3.876, 13.447], [5.37, 0.0, 11.254], [4.028, 2.326, 11.254], [2.685, 0.0, 11.254], [2.685, 4.651, 11.254], [1.343, 2.326, 11.254], [0.0, 0.0, 11.254], [0.0, 4.651, 11.254], [-1.343, 2.326, 11.254], [-2.685, 4.651, 11.254], [0.0, 6.201, 9.054], [2.685, 1.55, 9.054], [-2.685, 6.201, 9.054], [1.343, 3.876, 9.054], [0.0, 1.55, 9.054], [2.685, 6.201, 9.054], [-1.343, 3.876, 9.054], [5.37, 1.55, 9.054], [4.028, 3.876, 9.054], [5.37, 0.0, 6.965], [4.028, 2.326, 6.965], [2.685, 0.0, 6.965], [2.685, 4.651, 6.965], [1.343, 2.326, 6.965], [0.0, 0.0, 6.965], [0.0, 4.651, 6.965], [-1.343, 2.326, 6.965], [-2.685, 4.651, 6.965]]}}, {"contact_thickness": "6 planes", "contact_strains": [-0.0168, -0.0168], "area_A2": 56.2, "weight": 0.5, "values": {"electron_barrier_eV": -0.185, "hole_barrier_eV": 1.722, "work_function_of_slab_underside_eV": 5.556, "vacuum_level_change_on_adding_sheet_eV": -1.325, "rigid_work_of_separation_J_per_m2": 2.348, "spacing_between_outer_planes_A": 2.212}, "largest_force_eV_per_A": 0.073, "structure_from_learned_potential": {"cell_A": [[8.056, 0.0, 0.0], [-4.028, 6.976, 0.0], [0.0, 0.0, 34.186]], "symbols": ["Se", "In", "Se", "In", "Se", "Se", "In", "Se", "In", "Se", "Se", "In", "Se", "In", "Se", "Se", "In", "Se", "In", "Se", "Os", "Os", "Os", "Os", "Os", "Os", "Os", "Os", "Os", "Os", "Os", "Os", "Os", "Os", "Os", "Os", "Os", "Os", "Os", "Os", "Os", "Os", "Os", "Os", "Os", "Os", "Os", "Os", "Os", "Os", "Os", "Os", "Os", "Os", "Os", "Os", "Os", "Os", "Os", "Os", "Os", "Os", "Os", "Os", "Os", "Os", "Os", "Os", "Os", "Os", "Os", "Os", "Os", "Os"], "positions_A": [[4.028, 1.547, 27.186], [4.026, 3.903, 26.058], [4.037, 3.872, 23.511], [6.052, 2.681, 21.896], [4.02, 1.726, 20.308], [1.986, 5.086, 27.174], [2.018, 7.404, 25.909], [1.944, 7.314, 23.34], [4.026, 6.205, 21.897], [2.175, 4.923, 20.316], [8.054, 1.584, 27.15], [8.053, 3.9, 25.907], [8.054, 3.931, 23.337], [10.068, 2.694, 21.92], [8.055, 1.548, 19.898], [6.068, 5.085, 27.175], [6.032, 7.404, 25.912], [6.109, 7.316, 23.343], [8.051, 6.184, 21.35], [5.871, 4.923, 20.317], [5.364, -0.004, 17.76], [4.028, 2.299, 17.86], [2.692, -0.003, 17.761], [2.661, 4.663, 17.862], [1.335, 2.32, 17.808], [0.0, 0.007, 17.811], [0.0, 4.658, 17.761], [-1.332, 2.319, 17.81], [-2.661, 4.663, 17.862], [0.0, 6.201, 15.697], [2.685, 1.55, 15.697], [-2.685, 6.201, 15.697], [1.343, 3.876, 15.697], [0.0, 1.55, 15.697], [2.685, 6.201, 15.697], [-1.343, 3.876, 15.697], [5.37, 1.55, 15.697], [4.028, 3.876, 15.697], [5.37, 0.0, 13.49], [4.028, 2.326, 13.49], [2.685, 0.0, 13.49], [2.685, 4.651, 13.49], [1.343, 2.326, 13.49], [0.0, 0.0, 13.49], [0.0, 4.651, 13.49], [-1.343, 2.326, 13.49], [-2.685, 4.651, 13.49], [0.0, 6.201, 11.312], [2.685, 1.55, 11.312], [-2.685, 6.201, 11.312], [1.343, 3.876, 11.312], [0.0, 1.55, 11.312], [2.685, 6.201, 11.312], [-1.343, 3.876, 11.312], [5.37, 1.55, 11.312], [4.028, 3.876, 11.312], [5.37, 0.0, 9.108], [4.028, 2.326, 9.108], [2.685, 0.0, 9.108], [2.685, 4.651, 9.108], [1.343, 2.326, 9.108], [0.0, 0.0, 9.108], [0.0, 4.651, 9.108], [-1.343, 2.326, 9.108], [-2.685, 4.651, 9.108], [0.0, 6.201, 7.0], [2.685, 1.55, 7.0], [-2.685, 6.201, 7.0], [1.343, 3.876, 7.0], [0.0, 1.55, 7.0], [2.685, 6.201, 7.0], [-1.343, 3.876, 7.0], [5.37, 1.55, 7.0], [4.028, 3.876, 7.0]]}, "structure_after_dft": {"cell_A": [[8.056, 0.0, 0.0], [-4.028, 6.976, 0.0], [0.0, 0.0, 34.186]], "symbols": ["Se", "In", "Se", "In", "Se", "Se", "In", "Se", "In", "Se", "Se", "In", "Se", "In", "Se", "Se", "In", "Se", "In", "Se", "Os", "Os", "Os", "Os", "Os", "Os", "Os", "Os", "Os", "Os", "Os", "Os", "Os", "Os", "Os", "Os", "Os", "Os", "Os", "Os", "Os", "Os", "Os", "Os", "Os", "Os", "Os", "Os", "Os", "Os", "Os", "Os", "Os", "Os", "Os", "Os", "Os", "Os", "Os", "Os", "Os", "Os", "Os", "Os", "Os", "Os", "Os", "Os", "Os", "Os", "Os", "Os", "Os", "Os"], "positions_A": [[4.567, 1.019, 27.164], [4.494, 3.296, 25.859], [4.233, 3.65, 23.357], [6.067, 2.394, 21.664], [4.135, 0.919, 19.887], [2.453, 4.438, 27.096], [2.497, 6.767, 25.872], [2.432, 7.085, 23.331], [4.507, 6.02, 21.654], [2.48, 4.689, 20.296], [8.537, 0.973, 27.101], [8.517, 3.276, 25.837], [8.273, 3.423, 23.289], [10.348, 2.3, 21.765], [8.144, 1.435, 19.825], [6.512, 4.396, 27.143], [6.59, 6.755, 25.996], [6.453, 7.008, 23.465], [8.494, 5.818, 21.949], [6.52, 4.698, 20.019], [5.357, 0.008, 17.793], [4.036, 2.323, 17.782], [2.704, 0.011, 17.8], [2.678, 4.65, 17.844], [1.335, 2.321, 17.781], [0.005, -0.0, 17.783], [-0.021, 4.645, 17.799], [-1.325, 2.311, 17.777], [-2.678, 4.648, 17.794], [0.0, 6.201, 15.702], [2.685, 1.55, 15.702], [-2.685, 6.201, 15.702], [1.343, 3.876, 15.702], [0.0, 1.55, 15.702], [2.685, 6.201, 15.702], [-1.343, 3.876, 15.702], [5.37, 1.55, 15.702], [4.028, 3.876, 15.702], [5.37, 0.0, 13.539], [4.028, 2.326, 13.539], [2.685, 0.0, 13.539], [2.685, 4.651, 13.539], [1.343, 2.326, 13.539], [0.0, 0.0, 13.539], [0.0, 4.651, 13.539], [-1.343, 2.326, 13.539], [-2.685, 4.651, 13.539], [0.0, 6.201, 11.31], [2.685, 1.55, 11.31], [-2.685, 6.201, 11.31], [1.343, 3.876, 11.31], [0.0, 1.55, 11.31], [2.685, 6.201, 11.31], [-1.343, 3.876, 11.31], [5.37, 1.55, 11.31], [4.028, 3.876, 11.31], [5.37, 0.0, 9.154], [4.028, 2.326, 9.154], [2.685, 0.0, 9.154], [2.685, 4.651, 9.154], [1.343, 2.326, 9.154], [0.0, 0.0, 9.154], [0.0, 4.651, 9.154], [-1.343, 2.326, 9.154], [-2.685, 4.651, 9.154], [0.0, 6.201, 7.057], [2.685, 1.55, 7.057], [-2.685, 6.201, 7.057], [1.343, 3.876, 7.057], [0.0, 1.55, 7.057], [2.685, 6.201, 7.057], [-1.343, 3.876, 7.057], [5.37, 1.55, 7.057], [4.028, 3.876, 7.057]]}}], "notes_on_the_results": {"notes": ["in the first cell, the atoms of the sheet's lowest plane lie from 2.01 to 2.51 Å over the contact's top plane, and the barriers are means over places that differ by up to 0.20 eV", "the sheet is polar, so its ionisation energy and affinity are those of the side that faces the contact; on the free sheet's far side the vacuum level differs from that side's by −1.36 eV, in r²SCAN", "in the slab's own method the sheet's conduction edge lies at −0.30 eV from the Fermi level, so with 0.1 eV of smearing electrons enter that band and hold the Fermi level there; the electron barrier uses HSE06's edge with its spin–orbit shift, which lies at +0.13 eV from that one", "a bond in the sheet has changed by over 10%, so the barriers only say where the free sheet's edges would lie"]}, "run_times": ["starting structure from the learned potential PET-MAD, 2 runs (65 to 74 atoms): 82 to 108 s each on 16 vCPUs (AMD EPYC).", "r²SCAN+rVV10 relaxation in our DFT code, 2 runs (65 to 74 atoms): 1,409 to 2,481 s each on 16 vCPUs (AMD EPYC).", "r²SCAN+rVV10 single point in our DFT code (65 atoms): 237 s on 16 vCPUs (AMD EPYC).", "r²SCAN+rVV10 single points on the whole and its two parts in our DFT code, 2 runs (65 to 74 atoms): 217 to 584 s each on 16 vCPUs (Intel Xeon).", "r²SCAN+rVV10 single point in our DFT code (74 atoms): 221 s on 60 vCPUs (Intel Xeon)."]}